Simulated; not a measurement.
{"formula": "KAg2GeF8", "space_group": "P-1", "property": "electric field gradients and quadrupole couplings", "method": {"name": "r²SCAN", "program": "dft", "known_error": "In our tests on 74 crystals, none a known magnet or with a U, 83 quadrupole couplings lay typically 10% from the measured ones, but small ones can be far off, and in four salts with nearly degenerate d orbitals Fe's Mössbauer splittings were mostly 1.6 to 3 times too large."}, "notes": ["The gradients are for atoms at rest. Vzz is the tensor's principal value of largest size. A coupling is the size of eQVzz/h, for the isotope's tabulated quadrupole moment Q (Stone, IAEA, INDC(NDS)-0833, 2021). A site's number counts its element's sites in the structure's order.", "The gradients are those of the magnetic state, whose order, uneven filling of the orbitals or slight distortion can give a site a gradient or an asymmetry that the structure's symmetry forbids. Where it makes a site's atoms differ, the largest is given. An NQR line leaves out the hyperfine field of that order, which would split it.", "The remaining notes are on the crystal's structure and ground state.", "r²SCAN can choose the wrong magnetic order, or give one to a crystal that really has none."], "caution": "Some of these results are doubtful; see the notes after them.", "structure": {"cell": {"a": 4.656, "b": 5.2, "c": 7.311, "alpha": 86.8, "beta": 87.43, "gamma": 96.91}, "sites": [["K", "1a", 0, 0, 0], ["Ag", "2i", 0.4563, 0.497, 0.2451], ["Ge", "1b", 0, 0, 0.5], ["F", "2i", 0.1157, 0.7893, 0.6775], ["F", "2i", 0.1586, 0.8249, 0.3245], ["F", "2i", 0.3314, 0.2284, 0.5054], ["F", "2i", 0.5187, 0.2645, 1.0091]], "relaxed_in": "r²SCAN", "starting_structure": "a calculated one from the Alexandria database"}, "values": {"sites": {"K": {"Vzz_1e21_V_per_m2": 2.89, "asymmetry": 0.84, "Vzz_axis": "at 55° to its shortest bond (to F)", "isotope": "39K", "quadrupole_coupling_size_MHz": 4.21, "highest_NQR_line_MHz": 2.34}, "Ag": {"Vzz_1e21_V_per_m2": 6.01, "asymmetry": 0.34}, "Ge": {"Vzz_1e21_V_per_m2": 3.74, "asymmetry": 0.39, "isotope": "73Ge", "quadrupole_coupling_size_MHz": 17.7, "highest_NQR_line_MHz": 2.92}, "F1": {"Vzz_1e21_V_per_m2": 14.1, "asymmetry": 0.09}, "F2": {"Vzz_1e21_V_per_m2": 14.8, "asymmetry": 0.09}, "F3": {"Vzz_1e21_V_per_m2": 12.5, "asymmetry": 0.59}, "F4": {"Vzz_1e21_V_per_m2": 15.0, "asymmetry": 0.05}}}, "ground_state": {"method": "r²SCAN", "program": "dft", "energy_above_hull_meV_per_atom": 65, "magnetic_order": "antiferromagnetic", "kind_of_order_is_decided_in_this_method": false}, "notes_on_the_results": {"notes": ["Where the asymmetry is near 1, Vzz's sign and axis say little.", "The remaining notes are on the crystal's structure and ground state.", "The crystal's relaxation moved far from the starting structure.", "The magnetic order is undecided, since the lowest states are too close to rank with confidence.", "The gap depends on the order: in r²SCAN and on the same k-points, another state, with a net moment of 1.0 μB per formula unit, has a gap that is 0.28 eV narrower.", "Where a spin is spread over several atoms, as here, the gap in r²SCAN was typically about half of HSE06's in our tests."]}, "run_times": {"this_property": ["r²SCAN single point with electric field gradients (24 atoms, 120 k-points, spin-polarised): 47 s on 16 vCPUs (Intel Xeon)."]}}